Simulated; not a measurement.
{"formula": "In4PbBi3", "space_group": "I4/mcm", "property": "optical response and colour of a metal", "method": {"name": "r²SCAN+rVV10", "program": "dft", "known_error": "In our tests on 21 metals, its reflectance near 633 nm missed the measured one by 4 percentage points in the median, but by 19 to 28 in copper, TiN and AuAl₂, and in an earlier test by 38 in VN."}, "notes": ["The spectrum is that of independent particles, without local fields or spin–orbit coupling. The free electrons' damping isn't calculated, but taken as 0.1 eV. The transitions between bands are smeared by 0.1 eV, and their lifetimes, which would smooth peaks and dips, are left out.", "A reflectance is a flat surface's at normal incidence, and the colour is that of its mirror reflection in daylight. They and ε are means over polarisations. The film is free-standing and has that mean ε, and the sunlight is AM1.5G. The sphere is far smaller than the wavelength, and a value for a range is a mean over photon energy.", "The lowest plasmon is taken as the first energy at which ε₁ rises through zero with an ε₂ under 2, or under 5 if that zero is sharp. The strongest peak of energy loss can lie far higher. Over 8 eV ε₁ often grazes zero, so the plasmon can be many eV wide, and another zero could have counted. Its energy hasn't been tested against measurement."], "values": {"unscreened_plasma_energy_of_free_electrons_eV": 4.18, "least_unscreened_plasma_energy_over_polarisations_eV": 2.59, "polarisation_of_plasmon_and_onset": "across c", "lowest_plasmon_eV": 12.72, "interband_onset_eV": null, "reflectance_percent": {"450 nm": 80, "550 nm": 82, "633 nm": 81, "650 nm": 81}, "permittivity_at_633_nm": {"ε1": -33, "ε2": 31}, "interband_ε2": {"0.5 eV": 151, "0.75 eV": 130, "1 eV": 103, "1.25 eV": 77, "1.5 eV": 59, "2 eV": 30, "3 eV": 9.7, "5 eV": 2.6}, "plasmonic_quality_−ε1/ε2_at_633_nm": 1.1, "colour_CIELAB": {"L*": 92, "a*": -1, "b*": 1, "C*": 1}, "sunlight_absorbed_by_an_opaque_piece_percent": 20, "daylight_through_a_10_nm_film_percent": 12, "width_of_hyperbolic_range_eV": 0.0, "absorption_of_a_small_sphere_in_water_um2_per_um3": {"400 to 700 nm": 6.9, "700 to 1350 nm": 1.6}, "mean_interband_ε2_from_800_to_2500_nm": 101}, "structure": {"cell": {"a": 8.423, "c": 13.114}, "sites": [["In", "16l", 0.1468, 0.6468, 0.1666], ["Pb", "4c", 0, 0, 0], ["Bi", "4a", 0, 0, 0.25], ["Bi", "8h", 0.3537, 0.8537, 0]], "relaxed_in": "r²SCAN+rVV10", "starting_structure": "a calculated one from the Materials Project"}, "ground_state": {"method": "r²SCAN+rVV10", "program": "dft", "energy_above_hull_meV_per_atom": 53, "magnetic_order": "none"}, "notes_on_the_results": {"notes": ["The free electrons' plasma energy is 4.18 eV (4.8 across c and 2.6 along c). The plasmon is given for light polarised across c, where the crystal conducts best. With the transitions between bands, the lowest plasmon lies at 12.72 eV, where that polarisation's ε₁ rises through zero and ε₂, with the free electrons' part, is 0.35.", "For light polarised across c, the ε₂ of the transitions between bands is already over 1 at 0.3 eV, the lowest energy that is looked at, so no onset is given. A clear window, in which it stays under 1 just above the plasmon, is looked for only where the plasmon lies under 5 eV.", "At 633 nm, depending on the polarisation, it reflects 82% across c and 79% along c, a contrast of 2 points by the unrounded values.", "The absorption of a small sphere of it in water has no strong, clear peak between 0.5 and 5 eV, but rises to 88 μm² per μm³ by 5 eV. The sphere's plasmon needs ε₁ near −3.5 and a small ε₂.", "From 0.3 eV, the lowest energy that is looked at, to 1.17 eV, ε₁ is negative for one polarisation and positive for another. But to count as hyperbolic it has to be larger in size than ε₂ in both, and no such range is 0.05 eV wide. Within that stretch it comes nearest at 0.30 eV, where ε is −168 + 343i across c and 56 + 114i along c."]}, "run_times": {"this_property": ["r²SCAN+rVV10 single point with independent-particle optics (16 atoms, 5×5×5 k-mesh, 126 empty bands, k·p interpolation between the k-points): 85 min on 4 vCPUs (Intel Xeon Platinum 8259CL)."]}}